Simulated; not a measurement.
{"material": "amorphous Fe₇₂Co₁₇P₁₁", "nominal_atomic_percent": {"Co": 17.0, "Fe": 72.0, "P": 11.0}, "how_its_cells_were_made": "The learned potential PET-OMat-S 1.0 cooled 4 melts of about 100 atoms (starting temperature 1600 to 1800 K) at 18 to 20 K/ps, with its pressure corrected to DFT's, to 45% of their starting temperature, and then to 300 K in a few ps. VASP, in r²SCAN at one k-point, with collinear spin from a ferromagnetic start, then relaxed each glass's atoms and volume at 0 K. So fast a quench leaves more disorder than a real glass has, and the composition may really crystallise or unmix.", "cell": "Number 4 of 4. One cell's values scatter about the glass's.", "atoms_in_the_cell": {"Co": 17, "Fe": 72, "P": 11}, "structure": {"method": "A learned potential's quench, relaxed in r²SCAN by VASP.", "cubic_cell_side_angstrom": 10.571, "positions_angstrom": {"Co": [[9.46, 7.23, 2.61], [6.49, 0.32, 6.18], [0.03, 4.14, 4.37], [4.84, 8.8, 6.13], [5.4, 10.36, 8.16], [4.09, 6.48, 6.4], [5.33, 7.92, 8.37], [1.91, 3.19, 7.91], [5.58, 5.66, 2.87], [9.63, 8.44, 9.12], [9.91, 6.28, 0.01], [3.0, 5.35, 2.69], [5.19, 5.62, 8.92], [1.64, 7.17, 6.76], [0.5, 2.5, 2.23], [2.16, 3.16, 3.73], [8.4, 2.51, 9.36]], "Fe": [[4.38, 1.92, 0.29], [4.1, 7.69, 3.96], [9.34, 3.79, 0.61], [6.25, 4.89, 5.44], [7.9, 6.85, 8.69], [9.7, 8.25, 6.5], [3.36, 3.87, 9.62], [7.81, 5.55, 1.66], [2.05, 6.13, 0.59], [4.09, 1.88, 8.2], [4.09, 4.45, 4.63], [8.6, 9.73, 2.67], [7.21, 4.98, 10.1], [10.49, 6.21, 7.89], [5.89, 2.62, 5.98], [2.5, 9.05, 0.49], [8.85, 3.51, 2.86], [0.46, 0.17, 1.83], [8.41, 3.62, 5.23], [2.97, 1.17, 2.17], [7.28, 4.17, 7.62], [8.47, 6.06, 6.3], [8.34, 7.92, 0.61], [0.2, 8.42, 1.08], [10.56, 6.5, 4.88], [6.72, 3.2, 1.08], [7.42, 1.43, 4.14], [3.13, 8.79, 8.06], [8.54, 10.14, 5.22], [0.6, 2.4, 5.89], [0.87, 4.55, 9.67], [5.96, 1.12, 2.09], [7.13, 9.14, 9.39], [1.84, 0.78, 4.45], [9.88, 1.31, 3.99], [4.83, 9.32, 10.36], [2.0, 0.68, 7.46], [8.17, 5.67, 3.92], [1.78, 4.71, 6.17], [6.73, 0.95, 10.24], [0.03, 9.23, 3.93], [10.52, 1.73, 8.36], [4.8, 4.94, 0.68], [8.66, 1.76, 6.56], [1.28, 7.54, 9.43], [1.48, 7.23, 2.88], [8.74, 10.36, 7.94], [6.27, 7.16, 4.91], [4.73, 9.62, 2.14], [9.06, 10.27, 0.05], [6.47, 3.54, 3.52], [9.92, 3.9, 7.17], [6.31, 9.57, 4.2], [3.13, 2.56, 5.91], [2.08, 9.06, 5.45], [4.34, 4.21, 7.25], [4.02, 0.37, 6.21], [8.53, 1.45, 1.66], [2.25, 9.4, 2.81], [6.73, 7.74, 2.61], [0.05, 0.09, 6.18], [3.98, 7.33, 1.65], [4.41, 3.29, 2.37], [2.28, 3.66, 1.21], [2.65, 5.77, 8.35], [5.76, 3.23, 9.3], [1.9, 1.85, 10.2], [6.07, 7.18, 0.21], [0.14, 5.21, 2.13], [4.63, 1.65, 4.13], [7.22, 8.58, 6.77], [0.8, 10.26, 9.65]], "P": [[6.8, 1.63, 7.98], [3.26, 0.16, 9.49], [3.92, 9.99, 4.21], [3.74, 7.18, 9.91], [2.44, 6.36, 4.78], [9.14, 4.78, 9.05], [8.44, 7.96, 4.51], [6.26, 6.36, 7.1], [10.26, 1.67, 0.13], [0.84, 9.07, 7.66], [6.84, 9.67, 1.11]]}}, "density": {"method": "The volume that VASP's r²SCAN gave after the learned potential's quench.", "known_error": "Against 31 measured amorphous metals it was 3% high on average, and its root-mean-square error in a change was 9%.", "g_per_cm3": 7.54}}